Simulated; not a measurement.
{"formula": "Y2S", "space_group": "P-3m1", "property": "band gap", "method": {"name": "HSE06, without phonons or spin–orbit coupling", "program": "dft", "known_error": "In our tests HSE06 left no gap in two magnets that are measured to have one of about 1 eV or more."}, "notes": ["The calculation keeps the crystal's symmetry, so it could miss a gap that needs orbitals or charges to order, or atoms to pair."], "caution": "The crystal's structure or ground state is in some doubt; see the notes after the results.", "values": {"band_gap_eV": 0.0}, "structure": {"cell": {"a": 3.773, "c": 18.812}, "sites": [["Y", "2c", 0, 0, 0.2458], ["Y", "2d", "1/3", "2/3", 0.0865], ["Y", "2d", "1/3", "2/3", 0.4202], ["S", "1a", 0, 0, 0], ["S", "2d", "1/3", "2/3", 0.6675]], "relaxed_in": "r²SCAN+rVV10", "starting_structure": "a calculated one from the Alexandria database"}, "ground_state": {"method": "r²SCAN+rVV10", "program": "dft", "energy_above_hull_meV_per_atom": 31, "band_gap_eV": 0.0, "magnetic_order": "antiferromagnetic"}, "notes_on_the_results": {"notes": ["The remaining notes are on the crystal's structure and ground state.", "Another structure of this formula, one from OQMD in space group P4/nmm, lies 22 meV per atom below the crystal.", "DFT often gives a metal weak moments that the real one lacks, so this one's may not be real."]}, "run_times": {"this_property": ["HSE06 single point with band energies (9 atoms, 98 k-points, bands at 10 k-points, spin-polarised): 2.0 min on 16 vCPUs (AMD EPYC)."]}}